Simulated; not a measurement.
{"formula": "InI", "space_group": "Cmcm", "property": "phonon spectrum", "method": {"name": "harmonic phonons by finite displacements in r²SCAN+rVV10", "program": "The DFT code for the forces and phonopy 4.13 for the interpolation, with our own scripts for the force constants and sums", "known_error": "In our tests of r²SCAN on insulators without moments, the highest optical frequency at Γ, without any longitudinal shift, was typically 1.3% from the measured one (91 crystals) and the entropy at 298 K 1.2% (62), with nine in ten within about 6 and 4%, but one soft polar mode was 30% too low."}, "notes": ["The force constants are from frozen waves at 12 distinct wavevectors, on a superlattice that is at least 13 Å across.", "The LO–TO splitting is from Born charges and ε∞ found by perturbation theory with r²SCAN.", "The optical frequencies at Γ are without the shift of the longitudinal modes.", "The sums over the modes are given whether or not the crystal survives to each temperature, and leave out anharmonicity and thermal expansion.", "An instability between the calculated wavevectors could be missed, as could a weak one to a uniform strain.", "The Debye temperature is that of a Debye spectrum with the same mean frequency, and can lie far from the usual one, which rests on the sound waves.", "The dispersion's lines are in the reciprocal axes of the conventional cell, and run from Γ up to the wave that doubles the primitive cell. A point with * is interpolated, which is least sure for the lowest branches, and can make a real mode imaginary. At ζ = 0 the longitudinal modes have their shift for that direction.", "Wavevectors q are in the reciprocal axes of the conventional cell. After ≡ comes the shortest equivalent one.", "The values leave out spin–orbit coupling.", "The remaining notes are on the crystal's structure and ground state.", "The gap of a halide in r²SCAN+rVV10 is typically 25 to 35% too narrow, by our tests."], "caution": "The crystal's structure or ground state is in some doubt; see the notes after the results.", "values": {"has_imaginary_modes": false, "highest_frequency_cm-1": 110, "optical_frequencies_at_gamma_cm-1": [20, 38, 43, 50, 58, 59, 68, 68, 89], "highest_longitudinal_frequency_at_gamma_cm-1": 110, "frequencies_at_zone_boundary_cm-1": {"q = (1, 0, 0) ≡ (0, 1, 0)": [17, 24, 26, 31, 47, 51, 56, 60, 63, 64, 79, 108], "q = (1/2, 1/2, 1/2)": [30, 30, 33, 33, 41, 41, 53, 53, 61, 61, 84, 84], "q = (1/2, 1/2, 0)": [32, 35, 45, 53, 60, 60, 63, 66, 73, 75, 83, 97], "q = (1, 0, 1/2) ≡ (0, 1, 1/2)": [33, 33, 36, 36, 58, 58, 68, 68, 76, 76, 94, 94], "q = (0, 0, 1/2)": [36, 36, 41, 41, 63, 63, 70, 70, 70, 70, 87, 87]}, "dispersion_cm-1": {"(ζ, 0, 0)": {"ζ = 0": [0, 0, 0, 20, 38, 43, 58, 59, 68, 68, 89, 107], "ζ = 1/4*": [20, 28, 39, 45, 47, 48, 58, 61, 68, 68, 89, 101], "ζ = 1/2": [32, 35, 48, 53, 59, 63, 64, 66, 67, 74, 84, 98], "ζ = 3/4*": [30, 31, 42, 43, 50, 60, 62, 63, 65, 70, 79, 106], "ζ = 1": [17, 24, 26, 31, 47, 51, 56, 60, 63, 64, 79, 108]}, "(0, ζ, 0)": {"ζ = 0": [0, 0, 0, 20, 38, 43, 50, 59, 68, 68, 89, 110], "ζ = 1/4*": [9, 9, 17, 21, 37, 45, 50, 60, 68, 68, 88, 110], "ζ = 1/2": [15, 16, 22, 31, 34, 49, 50, 61, 65, 66, 85, 109], "ζ = 3/4*": [16, 22, 25, 32, 43, 51, 53, 62, 63, 65, 81, 109], "ζ = 1": [17, 24, 26, 31, 47, 51, 56, 60, 63, 64, 79, 108]}, "(0, 0, ζ)": {"ζ = 0": [0, 0, 0, 20, 43, 50, 58, 59, 68, 68, 89, 96], "ζ = 1/8*": [10, 17, 20, 24, 48, 48, 59, 61, 69, 70, 85, 95], "ζ = 1/4*": [21, 30, 31, 38, 49, 58, 58, 68, 71, 74, 79, 94], "ζ = 3/8*": [31, 34, 36, 47, 57, 58, 64, 69, 73, 75, 80, 91], "ζ = 1/2": [36, 36, 41, 41, 63, 63, 70, 70, 70, 70, 87, 87]}}, "density_of_states": {"bin_width_cm-1": 10, "percent_of_modes": [0, 1, 7, 19, 12, 15, 23, 7, 9, 4, 2]}, "mean_frequency_cm-1": 56, "mean_frequency_by_element_cm-1": {"In": 52, "I": 61}, "debye_temperature_of_the_mean_frequency_K": 108, "widest_gap_cm-1": 0, "zero_point_energy_meV_per_atom": 10.4, "vibrational_free_energy_meV_per_atom": {"50 K": 7, "100 K": -7, "200 K": -50, "298 K": -106, "600 K": -322, "1000 K": -669}, "vibrational_entropy_J_per_K_mol_atoms": {"50 K": 17.6, "100 K": 32.9, "200 K": 49.6, "298 K": 59.4, "600 K": 76.8, "1000 K": 89.6}, "isochoric_heat_capacity_J_per_K_mol_atoms": {"50 K": 19.9, "100 K": 23.5, "200 K": 24.6, "298 K": 24.8, "600 K": 24.9, "1000 K": 24.9}, "isochoric_specific_heat_at_298_K_J_per_g_K": 0.205, "mean_on_site_force_constant_N_per_m": {"In": 21, "I": 30}, "rms_displacement_along_one_axis_at_298_K_Å": {"In": 0.204, "I": 0.155}, "rms_displacement_along_one_axis_at_0_K_Å": {"In": 0.059, "I": 0.05}, "rms_displacement_by_axis_at_298_K_Å": {"In": {"a": 0.225, "b": 0.185, "c": 0.201}, "I": {"a": 0.154, "b": 0.153, "c": 0.159}}}, "measured": ["The measured heat capacity is 26.35 J/(K·mol of atoms), at 300 K (Fedorov et al., Doklady Physics, 2016).", "A measured heat capacity is at constant pressure, and so tends to lie above one at constant volume. It also includes any share of the spins and of the conduction electrons.", "Measured: heat capacity 12.394 cal/(mol K) (298 K).", "Measured: heat capacity 52.7 J/(mol K) (single crystal, 300 K).", "Measured: standard entropy 131.5 J/(mol K) (298 K).", "Measured: standard entropy 130 J/(mol K) (298 K).", "Measured: standard entropy 130 J/(mol K), or 65 J/(K·mol of atoms) (298 K)."], "structure": {"cell": {"a": 4.83, "b": 12.651, "c": 4.713}, "sites": [["In", "4c", 0, 0.0995, 0.25], ["I", "4c", 0, 0.353, 0.25]], "relaxed_in": "r²SCAN+rVV10", "starting_structure": "a measured one from the Crystallography Open Database"}, "ground_state": {"method": "r²SCAN+rVV10", "program": "dft", "energy_above_hull_meV_per_atom": 0, "magnetic_order": "none"}, "notes_on_the_results": {"notes": ["The zone's boundary is listed only where a wave doubles the cell. The softest mode there has 93% of its kinetic energy on In, and moves the atoms mostly along a. In moves furthest.", "The spectrum has no gap wider than 6 cm⁻¹.", "The remaining notes are on the crystal's structure and ground state.", "Learned potentials relaxed some other structures of this formula and put them higher, and DFT didn't calculate them, so one may still be lower."]}, "run_times": {"this_property": ["r²SCAN+rVV10 single point, 7 runs (4 atoms, 288 k-points): 16 to 62 s each on 4 vCPUs (Intel Xeon), summing to 3.1 min.", "r²SCAN+rVV10 single point, 36 runs: from 8 s (8 atoms, 144 k-points) to 54 s (16 atoms, 72 k-points) on 16 vCPUs, summing to 17 min.", "r²SCAN DFPT permittivity and Born charges with their ground state (4 atoms, 160 k-points, 720-point k-mesh for the density and further k-points of its own for the field's response): 2.4 min on 4 vCPUs (AMD EPYC).", "phonopy, phonon spectrum and thermal properties from given force constants (4 atoms): 2 s on 4 vCPUs (Intel Xeon).", "phonopy, phonon density of states from given force constants (4 atoms): 1 s on 4 vCPUs (Intel Xeon).", "phonopy, phonon dispersion from given force constants (4 atoms): 2 s on 4 vCPUs (Intel Xeon).", "Together these used 5.0 vCPU-hours."]}}